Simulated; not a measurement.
{"material": "amorphous Al₀.₇Zr₀.₃O₁.₆₅ on 4H-SiC", "family": "amorphous insulators on GaN and silicon carbide", "design": {"channel": "4H-SiC", "host": "Al", "guest": "Zr", "share": 0.3, "nitrogen": 0}, "what": "one periodic stack of amorphous Al₀.₇Zr₀.₃O₁.₆₅ and 4H-SiC(0001), with two interfaces", "formula": "Al28Zr12C120H24O78Si120", "method": "Quenched from the melt with the learned potential PET-MAD, and partly relaxed in r²SCAN with the channel's inner planes held. The barriers use this stack's line-up, HSE06 edges for the channel, and dielectric-dependent PBE0 edges for the vibrating glass. The channel is two mirrored halves, whose backs are capped with hydrogen and face each other across a gap.", "check_against_measurements": {"summary": "Barriers for holes were compared with 18 photoemission values from three groups, mostly of simple oxides on GaN. A change of insulator within one group's values was 0.63 eV off, against 1.03 eV for predicting no change, but among the metal oxides alone it was hardly better than predicting no change. Barriers for electrons failed the same check (1.6 eV off, no better than no change), and oxynitrides, the interface's own dipole and the other properties are unchecked.", "properties": {"barrier for holes": {"bar": "missed, with an error in a change of 0.63 eV, where 0.5 was allowed and predicting no change gives 1.03", "least_change_taken_as_resolved": "0.65 eV"}}, "failed": {"barrier for electrons": "an error in a change of 1.63 eV, against a bar of 0.50 and 1.60 for predicting no change"}}, "known_limit": "Against 12 measured cases on GaN and SiC, ten of this method's conduction edges were within about 0.8 eV, as often high as low. MgO's was about 3 eV too low, and that of an oxide of Al and Ti 1.5 eV too high. So a change in the barrier for electrons between insulators was no better than predicting none.", "caveats": ["By our own rule, a cell is partly crystallised if its cations' strongest Bragg peak is over half a perfect crystal's. Glassy ones have 0.15 to 0.4 of it, and some lie between.", "The hybrid's gaps of these glasses can miss those of real films by about 2 eV either way. Silica's is 9.9 eV against a measured 8.9 (Afanas'ev and Stesmans, 2000), and MgO's barriers on GaN are 2.3 eV for holes and 0.1 for electrons, against a measured 1.2 and 2.8 (Supardan and colleagues, 2019)."], "against_photoemission": "This very pair wasn't compared. In the check's Al₂O₃ on 4H-SiC, the insulator's conduction edge over the channel's valence edge is 0.82 eV below one group's measured value, and the barrier for holes is 0.71 eV above one group's measured value. This design may miss by another amount.", "quench_ps": 13.8, "partly_crystallised": false, "strongest_bragg_peak_of_the_cations": 0.277, "barriers_ev": {"electrons": 1.23, "holes": 2.505}, "r2scan_gap_at_one_k_point_ev": 3.017, "largest_force_left_ev_angstrom": 0.063, "structure_from_learned_potential": {"lattice_angstrom": [[9.228, 5.328, 0.0], [-9.228, 5.328, 0.0], [0.0, 0.0, 44.741]], "sites_fractional": [["Si", 0.9992, 0.5046, 0.6103], ["Si", 0.1621, 0.8395, 0.6128], ["Si", 0.993, 0.9999, 0.6118], ["Si", 0.1617, 0.3357, 0.614], ["Si", 0.3308, 0.6665, 0.6131], ["Si", 0.3301, 0.1704, 0.6136], ["Si", 0.499, 0.5017, 0.6122], ["Si", 0.665, 0.8368, 0.6139], ["Si", 0.4927, 0.0049, 0.6144], ["Si", 0.6688, 0.3368, 0.6118], ["Si", 0.832, 0.67, 0.6109], ["Si", 0.8294, 0.1688, 0.6128], ["C", 0.1671, 0.6722, 0.5988], ["C", 0.3294, 0.0033, 0.5986], ["C", 0.1624, 0.1692, 0.5998], ["C", 0.3303, 0.5, 0.5986], ["C", 0.4973, 0.8366, 0.6006], ["C", 0.4998, 0.335, 0.599], ["C", 0.6651, 0.6711, 0.5986], ["C", 0.8286, 0.0025, 0.5985], ["C", 0.6629, 0.167, 0.5989], ["C", 0.8325, 0.5035, 0.5972], ["C", 0.997, 0.8363, 0.5975], ["C", 0.9963, 0.3349, 0.5985], ["Si", 0.1673, 0.6681, 0.5563], ["Si", 0.3328, 0.0006, 0.5566], ["Si", 0.1661, 0.1673, 0.5569], ["Si", 0.3325, 0.4997, 0.5565], ["Si", 0.4995, 0.834, 0.5571], ["Si", 0.4998, 0.3333, 0.5565], ["Si", 0.6663, 0.6679, 0.5563], ["Si", 0.8322, 0.0001, 0.5563], ["Si", 0.6657, 0.1663, 0.5565], ["Si", 0.8331, 0.5004, 0.5555], ["Si", 0.9998, 0.834, 0.5559], ["Si", 0.9994, 0.3332, 0.5563], ["C", 0.1667, 0.5, 0.5423], ["C", 0.3333, 0.8333, 0.5423], ["C", 0.1667, 1.0, 0.5423], ["C", 0.3333, 0.3333, 0.5423], ["C", 0.5, 0.6667, 0.5423], ["C", 0.5, 0.1667, 0.5423], ["C", 0.6667, 0.5, 0.5423], ["C", 0.8333, 0.8333, 0.5423], ["C", 0.6667, 1.0, 0.5423], ["C", 0.8333, 0.3333, 0.5423], ["C", 0.0, 0.6667, 0.5423], ["C", 0.0, 0.1667, 0.5423], ["Si", 0.1667, 0.5, 0.5], ["Si", 0.3333, 0.8333, 0.5], ["Si", 0.1667, 1.0, 0.5], ["Si", 0.3333, 0.3333, 0.5], ["Si", 0.5, 0.6667, 0.5], ["Si", 0.5, 0.1667, 0.5], ["Si", 0.6667, 0.5, 0.5], ["Si", 0.8333, 0.8333, 0.5], ["Si", 0.6667, 1.0, 0.5], ["Si", 0.8333, 0.3333, 0.5], ["Si", 0.0, 0.6667, 0.5], ["Si", 0.0, 0.1667, 0.5], ["C", 0.1667, 0.6667, 0.4859], ["C", 0.3333, 0.0, 0.4859], ["C", 0.1667, 0.1667, 0.4859], ["C", 0.3333, 0.5, 0.4859], ["C", 0.5, 0.8333, 0.4859], ["C", 0.5, 0.3333, 0.4859], ["C", 0.6667, 0.6667, 0.4859], ["C", 0.8333, 0.0, 0.4859], ["C", 0.6667, 0.1667, 0.4859], ["C", 0.8333, 0.5, 0.4859], ["C", 0.0, 0.8333, 0.4859], ["C", 0.0, 0.3333, 0.4859], ["Si", 0.1667, 0.6667, 0.4437], ["Si", 0.3333, 0.0, 0.4437], ["Si", 0.1667, 0.1667, 0.4437], ["Si", 0.3333, 0.5, 0.4437], ["Si", 0.5, 0.8333, 0.4437], ["Si", 0.5, 0.3333, 0.4437], ["Si", 0.6667, 0.6667, 0.4437], ["Si", 0.8333, 0.0, 0.4437], ["Si", 0.6667, 0.1667, 0.4437], ["Si", 0.8333, 0.5, 0.4437], ["Si", 0.0, 0.8333, 0.4437], ["Si", 0.0, 0.3333, 0.4437], ["C", 1.0, 0.5, 0.4297], ["C", 0.1667, 0.8333, 0.4297], ["C", 0.0, 0.0, 0.4297], ["C", 0.1667, 0.3333, 0.4297], ["C", 0.3333, 0.6667, 0.4297], ["C", 0.3333, 0.1667, 0.4297], ["C", 0.5, 0.5, 0.4297], ["C", 0.6667, 0.8333, 0.4297], ["C", 0.5, 1.0, 0.4297], ["C", 0.6667, 0.3333, 0.4297], ["C", 0.8333, 0.6667, 0.4297], ["C", 0.8333, 0.1667, 0.4297], ["Si", 1.0, 0.5, 0.3874], ["Si", 0.1667, 0.8333, 0.3874], ["Si", 0.0, 0.0, 0.3874], ["Si", 0.1667, 0.3333, 0.3874], ["Si", 0.3333, 0.6667, 0.3874], ["Si", 0.3333, 0.1667, 0.3874], ["Si", 0.5, 0.5, 0.3874], ["Si", 0.6667, 0.8333, 0.3874], ["Si", 0.5, 1.0, 0.3874], ["Si", 0.6667, 0.3333, 0.3874], ["Si", 0.8333, 0.6667, 0.3874], ["Si", 0.8333, 0.1667, 0.3874], ["C", 0.1667, 0.6667, 0.3733], ["C", 0.3333, 0.0, 0.3733], ["C", 0.1667, 0.1667, 0.3733], ["C", 0.3333, 0.5, 0.3733], ["C", 0.5, 0.8333, 0.3733], ["C", 0.5, 0.3333, 0.3733], ["C", 0.6667, 0.6667, 0.3733], ["C", 0.8333, 0.0, 0.3733], ["C", 0.6667, 0.1667, 0.3733], ["C", 0.8333, 0.5, 0.3733], ["C", 0.0, 0.8333, 0.3733], ["C", 0.0, 0.3333, 0.3733], ["H", 0.1667, 0.6667, 0.3494], ["H", 0.3333, 0.0, 0.3494], ["H", 0.1667, 0.1667, 0.3494], ["H", 0.3333, 0.5, 0.3494], ["H", 0.5, 0.8333, 0.3494], ["H", 0.5, 0.3333, 0.3494], ["H", 0.6667, 0.6667, 0.3494], ["H", 0.8333, 0.0, 0.3494], ["H", 0.6667, 0.1667, 0.3494], ["H", 0.8333, 0.5, 0.3494], ["H", 0.0, 0.8333, 0.3494], ["H", 0.0, 0.3333, 0.3494], ["Si", 0.0033, 0.4968, 1.0], ["Si", 0.1678, 0.8276, 0.0], ["Si", 0.001, 0.0004, 0.0004], ["Si", 0.1698, 0.3343, 0.0], ["Si", 0.3441, 0.6718, 0.9985], ["Si", 0.3319, 0.1641, 0.9998], ["Si", 0.5056, 0.4991, 0.9989], ["Si", 0.6755, 0.8342, 0.0025], ["Si", 0.5012, 0.9998, 0.0002], ["Si", 0.6655, 0.3286, 0.0009], ["Si", 0.8331, 0.6575, 0.9988], ["Si", 0.8326, 0.1625, 0.9998], ["C", 0.173, 0.6649, 0.0139], ["C", 0.3328, 0.9979, 0.0138], ["C", 0.1683, 0.1659, 0.014], ["C", 0.3394, 0.5027, 0.0124], ["C", 0.5063, 0.8358, 0.014], ["C", 0.4985, 0.3311, 0.0139], ["C", 0.6698, 0.6633, 0.0141], ["C", 0.8377, 0.0003, 0.0156], ["C", 0.6667, 0.1641, 0.0142], ["C", 0.8343, 0.4955, 0.0143], ["C", 0.9997, 0.8295, 0.0122], ["C", 0.0012, 0.33, 0.0137], ["Si", 0.1683, 0.6663, 0.056], ["Si", 0.3331, 0.9998, 0.0562], ["Si", 0.1669, 0.1665, 0.0563], ["Si", 0.3346, 0.5009, 0.0557], ["Si", 0.5007, 0.8339, 0.0564], ["Si", 0.4993, 0.3332, 0.0562], ["Si", 0.6673, 0.6655, 0.0563], ["Si", 0.8343, 0.0005, 0.0569], ["Si", 0.6667, 0.1662, 0.0563], ["Si", 0.8335, 0.4993, 0.0562], ["Si", 0.9996, 0.8323, 0.0557], ["Si", 1.0, 0.3326, 0.056], ["C", 0.1667, 0.5, 0.0702], ["C", 0.3333, 0.8333, 0.0702], ["C", 0.1667, 1.0, 0.0702], ["C", 0.3333, 0.3333, 0.0702], ["C", 0.5, 0.6667, 0.0702], ["C", 0.5, 0.1667, 0.0702], ["C", 0.6667, 0.5, 0.0702], ["C", 0.8333, 0.8333, 0.0702], ["C", 0.6667, 1.0, 0.0702], ["C", 0.8333, 0.3333, 0.0702], ["C", 0.0, 0.6667, 0.0702], ["C", 0.0, 0.1667, 0.0702], ["Si", 0.1667, 0.5, 0.1126], ["Si", 0.3333, 0.8333, 0.1126], ["Si", 0.1667, 1.0, 0.1126], ["Si", 0.3333, 0.3333, 0.1126], ["Si", 0.5, 0.6667, 0.1126], ["Si", 0.5, 0.1667, 0.1126], ["Si", 0.6667, 0.5, 0.1126], ["Si", 0.8333, 0.8333, 0.1126], ["Si", 0.6667, 1.0, 0.1126], ["Si", 0.8333, 0.3333, 0.1126], ["Si", 0.0, 0.6667, 0.1126], ["Si", 0.0, 0.1667, 0.1126], ["C", 0.1667, 0.6667, 0.1266], ["C", 0.3333, 0.0, 0.1266], ["C", 0.1667, 0.1667, 0.1266], ["C", 0.3333, 0.5, 0.1266], ["C", 0.5, 0.8333, 0.1266], ["C", 0.5, 0.3333, 0.1266], ["C", 0.6667, 0.6667, 0.1266], ["C", 0.8333, 0.0, 0.1266], ["C", 0.6667, 0.1667, 0.1266], ["C", 0.8333, 0.5, 0.1266], ["C", 0.0, 0.8333, 0.1266], ["C", 0.0, 0.3333, 0.1266], ["Si", 0.1667, 0.6667, 0.1688], ["Si", 0.3333, 0.0, 0.1688], ["Si", 0.1667, 0.1667, 0.1688], ["Si", 0.3333, 0.5, 0.1688], ["Si", 0.5, 0.8333, 0.1688], ["Si", 0.5, 0.3333, 0.1688], ["Si", 0.6667, 0.6667, 0.1688], ["Si", 0.8333, 0.0, 0.1688], ["Si", 0.6667, 0.1667, 0.1688], ["Si", 0.8333, 0.5, 0.1688], ["Si", 0.0, 0.8333, 0.1688], ["Si", 0.0, 0.3333, 0.1688], ["C", 1.0, 0.5, 0.1828], ["C", 0.1667, 0.8333, 0.1828], ["C", 0.0, 0.0, 0.1828], ["C", 0.1667, 0.3333, 0.1828], ["C", 0.3333, 0.6667, 0.1828], ["C", 0.3333, 0.1667, 0.1828], ["C", 0.5, 0.5, 0.1828], ["C", 0.6667, 0.8333, 0.1828], ["C", 0.5, 1.0, 0.1828], ["C", 0.6667, 0.3333, 0.1828], ["C", 0.8333, 0.6667, 0.1828], ["C", 0.8333, 0.1667, 0.1828], ["Si", 1.0, 0.5, 0.2251], ["Si", 0.1667, 0.8333, 0.2251], ["Si", 0.0, 0.0, 0.2251], ["Si", 0.1667, 0.3333, 0.2251], ["Si", 0.3333, 0.6667, 0.2251], ["Si", 0.3333, 0.1667, 0.2251], ["Si", 0.5, 0.5, 0.2251], ["Si", 0.6667, 0.8333, 0.2251], ["Si", 0.5, 1.0, 0.2251], ["Si", 0.6667, 0.3333, 0.2251], ["Si", 0.8333, 0.6667, 0.2251], ["Si", 0.8333, 0.1667, 0.2251], ["C", 0.1667, 0.6667, 0.2392], ["C", 0.3333, 0.0, 0.2392], ["C", 0.1667, 0.1667, 0.2392], ["C", 0.3333, 0.5, 0.2392], ["C", 0.5, 0.8333, 0.2392], ["C", 0.5, 0.3333, 0.2392], ["C", 0.6667, 0.6667, 0.2392], ["C", 0.8333, 0.0, 0.2392], ["C", 0.6667, 0.1667, 0.2392], ["C", 0.8333, 0.5, 0.2392], ["C", 0.0, 0.8333, 0.2392], ["C", 0.0, 0.3333, 0.2392], ["H", 0.1667, 0.6667, 0.2631], ["H", 0.3333, 0.0, 0.2631], ["H", 0.1667, 0.1667, 0.2631], ["H", 0.3333, 0.5, 0.2631], ["H", 0.5, 0.8333, 0.2631], ["H", 0.5, 0.3333, 0.2631], ["H", 0.6667, 0.6667, 0.2631], ["H", 0.8333, 0.0, 0.2631], ["H", 0.6667, 0.1667, 0.2631], ["H", 0.8333, 0.5, 0.2631], ["H", 0.0, 0.8333, 0.2631], ["H", 0.0, 0.3333, 0.2631], ["O", 0.9569, 0.1013, 0.9157], ["O", 0.1315, 0.5459, 0.7028], ["O", 0.3348, 0.4756, 0.7031], ["Zr", 0.2001, 0.229, 0.7191], ["Al", 0.2249, 0.5232, 0.9005], ["Zr", 0.2674, 0.0617, 0.8241], ["O", 0.3847, 0.2617, 0.7316], ["O", 0.9386, 0.6562, 0.6955], ["Al", 0.5504, 0.9361, 0.723], ["O", 0.0045, 0.5122, 0.6477], ["O", 0.2682, 0.619, 0.7618], ["O", 0.0605, 0.008, 0.8239], ["Al", 0.6729, 0.6427, 0.7439], ["Al", 0.5318, 0.1788, 0.7884], ["O", 0.345, 0.1072, 0.7814], ["O", 0.3806, 0.7041, 0.9613], ["O", 0.4839, 0.0245, 0.6507], ["Al", 0.0075, 0.333, 0.7706], ["O", 0.6197, 0.3644, 0.8016], ["O", 0.3257, 0.1586, 0.9619], ["O", 0.6837, 0.4152, 0.8627], ["O", 0.8148, 0.4666, 0.9145], ["O", 0.5081, 0.5117, 0.6481], ["O", 0.0788, 0.2461, 0.8426], ["Al", 0.5642, 0.2975, 0.7281], ["O", 0.2132, 0.0, 0.6993], ["O", 0.0071, 0.5024, 0.9644], ["Al", 0.4654, 0.1376, 0.9411], ["Al", 0.934, 0.0791, 0.8231], ["Al", 0.1552, 0.5042, 0.6659], ["O", 0.7034, 0.3495, 0.6481], ["O", 0.9643, 0.9827, 0.6482], ["O", 0.0997, 0.0565, 0.748], ["Zr", 0.9953, 0.6348, 0.9325], ["O", 0.1814, 0.3337, 0.9638], ["O", 0.8162, 0.1385, 0.9642], ["Al", 0.9762, 0.5427, 0.719], ["Al", 0.3775, 0.0773, 0.674], ["Al", 0.0428, 0.161, 0.8792], ["O", 0.6832, 0.0486, 0.6954], ["O", 0.6396, 0.3146, 0.9648], ["O", 0.996, 0.0152, 0.9634], ["Al", 0.7047, 0.0042, 0.8816], ["Zr", 0.4444, 0.6512, 0.8521], ["Al", 0.7309, 0.5975, 0.8729], ["O", 0.6965, 0.1578, 0.8888], ["O", 0.8128, 0.9087, 0.8039], ["O", 0.9276, 0.1624, 0.7874], ["O", 0.8243, 0.6293, 0.962], ["O", 0.1648, 0.3364, 0.9026], ["O", 0.6855, 0.4818, 0.7415], ["O", 0.831, 0.387, 0.6962], ["O", 0.5777, 0.569, 0.8489], ["Zr", 0.0057, 0.8593, 0.6794], ["Zr", 0.0971, 0.6445, 0.7826], ["O", 0.397, 0.7587, 0.8151], ["O", 0.6438, 0.2405, 0.7571], ["Al", 0.7598, 0.4338, 0.7726], ["O", 0.5392, 0.2873, 0.9159], ["O", 0.933, 0.4433, 0.7553], ["O", 0.2207, 0.5442, 0.8609], ["O", 0.8423, 0.6639, 0.6475], ["Zr", 0.8638, 0.9769, 0.7571], ["Zr", 0.1565, 0.1839, 0.9346], ["O", 0.1478, 0.3483, 0.6504], ["Al", 0.2069, 0.9432, 0.8915], ["Zr", 0.2296, 0.9556, 0.7473], ["Zr", 0.5118, 0.6431, 0.6801], ["Al", 0.8493, 0.5156, 0.6668], ["O", 0.1112, 0.3206, 0.742], ["O", 0.6737, 0.9414, 0.7492], ["O", 0.4414, 0.7561, 0.7089], ["O", 0.4127, 0.9688, 0.7367], ["O", 0.0491, 0.7955, 0.9047], ["Al", 0.4045, 0.6347, 0.7866], ["Zr", 0.5663, 0.6916, 0.9323], ["O", 0.3279, 0.173, 0.6498], ["O", 0.5397, 0.2003, 0.6946], ["O", 0.8661, 0.7222, 0.85], ["O", 0.6682, 0.8423, 0.6516], ["Al", 0.554, 0.395, 0.8353], ["O", 0.4803, 0.9971, 0.9631], ["O", 0.5323, 0.6263, 0.7657], ["O", 0.8409, 0.7767, 0.7603], ["O", 0.17, 0.8107, 0.9633], ["O", 0.4199, 0.6205, 0.8993], ["O", 0.8887, 0.5902, 0.7939], ["O", 0.6978, 0.8386, 0.9659], ["O", 0.3493, 0.9752, 0.9175], ["Al", 0.7024, 0.2123, 0.6774], ["O", 0.861, 0.0415, 0.8608], ["O", 0.5301, 0.5114, 0.9613], ["O", 0.3201, 0.6473, 0.65], ["O", 0.1508, 0.8545, 0.6491], ["O", 0.0989, 0.7241, 0.7421], ["Al", 0.1682, 0.4217, 0.8305], ["O", 0.5427, 0.8735, 0.862], ["Zr", 0.9137, 0.7913, 0.8093], ["Al", 0.6876, 0.3106, 0.8929], ["Al", 0.2927, 0.5941, 0.7237], ["O", 0.2851, 0.926, 0.856], ["O", 0.8194, 0.1594, 0.6502], ["Al", 0.3192, 0.8224, 0.9417], ["O", 0.9169, 0.9866, 0.7019], ["O", 0.5066, 0.0714, 0.8189], ["O", 0.1725, 0.0936, 0.891], ["O", 0.6694, 0.6815, 0.706], ["O", 0.1965, 0.6551, 0.9183], ["O", 0.3798, 0.2551, 0.8393], ["O", 0.07, 0.4497, 0.8027], ["Al", 0.8256, 0.004, 0.9435], ["Al", 0.6635, 0.4615, 0.939], ["O", 0.3462, 0.502, 0.8157], ["Al", 0.8039, 0.0047, 0.6735], ["Al", 0.4345, 0.913, 0.8382], ["O", 0.1407, 0.8444, 0.7957], ["O", 0.672, 0.6041, 0.9104], ["O", 0.685, 0.8978, 0.9145]]}, "structure_after_r2scan": {"lattice_angstrom": [[9.228, 5.328, 0.0], [-9.228, 5.328, 0.0], [0.0, 0.0, 44.741]], "sites_fractional": [["Si", 0.9993, 0.5036, 0.6104], ["Si", 0.1629, 0.8388, 0.6127], ["Si", 0.9936, 0.9994, 0.6118], ["Si", 0.1622, 0.335, 0.6138], ["Si", 0.3309, 0.6659, 0.613], ["Si", 0.3305, 0.1698, 0.6135], ["Si", 0.4992, 0.5011, 0.6122], ["Si", 0.6652, 0.8362, 0.6136], ["Si", 0.4938, 0.0046, 0.6141], ["Si", 0.669, 0.3362, 0.6117], ["Si", 0.8324, 0.6692, 0.611], ["Si", 0.83, 0.1682, 0.6126], ["C", 0.167, 0.6713, 0.5988], ["C", 0.33, 0.0028, 0.5985], ["C", 0.1629, 0.1685, 0.5998], ["C", 0.3309, 0.4996, 0.5986], ["C", 0.4975, 0.8361, 0.6007], ["C", 0.5, 0.3345, 0.5991], ["C", 0.6655, 0.6703, 0.5987], ["C", 0.8293, 0.002, 0.5984], ["C", 0.6636, 0.1668, 0.5988], ["C", 0.8328, 0.5028, 0.5973], ["C", 0.9973, 0.8357, 0.5976], ["C", 0.9967, 0.3344, 0.5985], ["Si", 0.1672, 0.6679, 0.5564], ["Si", 0.3328, 0.0004, 0.5565], ["Si", 0.1661, 0.1672, 0.5569], ["Si", 0.3326, 0.4995, 0.5565], ["Si", 0.4995, 0.8338, 0.5571], ["Si", 0.4999, 0.3331, 0.5566], ["Si", 0.6665, 0.6678, 0.5564], ["Si", 0.8322, 0.0001, 0.5563], ["Si", 0.6658, 0.1663, 0.5565], ["Si", 0.8332, 0.5003, 0.5556], ["Si", 0.9998, 0.8339, 0.5559], ["Si", 0.9993, 0.333, 0.5563], ["C", 0.1667, 0.5, 0.5423], ["C", 0.3333, 0.8333, 0.5423], ["C", 0.1667, 1.0, 0.5423], ["C", 0.3333, 0.3333, 0.5423], ["C", 0.5, 0.6667, 0.5423], ["C", 0.5, 0.1667, 0.5423], ["C", 0.6667, 0.5, 0.5423], ["C", 0.8333, 0.8333, 0.5423], ["C", 0.6667, 1.0, 0.5423], ["C", 0.8333, 0.3333, 0.5423], ["C", 0.0, 0.6667, 0.5423], ["C", 0.0, 0.1667, 0.5423], ["Si", 0.1667, 0.5, 0.5], ["Si", 0.3333, 0.8333, 0.5], ["Si", 0.1667, 1.0, 0.5], ["Si", 0.3333, 0.3333, 0.5], ["Si", 0.5, 0.6667, 0.5], ["Si", 0.5, 0.1667, 0.5], ["Si", 0.6667, 0.5, 0.5], ["Si", 0.8333, 0.8333, 0.5], ["Si", 0.6667, 1.0, 0.5], ["Si", 0.8333, 0.3333, 0.5], ["Si", 0.0, 0.6667, 0.5], ["Si", 0.0, 0.1667, 0.5], ["C", 0.1667, 0.6667, 0.4859], ["C", 0.3333, 0.0, 0.4859], ["C", 0.1667, 0.1667, 0.4859], ["C", 0.3333, 0.5, 0.4859], ["C", 0.5, 0.8333, 0.4859], ["C", 0.5, 0.3333, 0.4859], ["C", 0.6667, 0.6667, 0.4859], ["C", 0.8333, 0.0, 0.4859], ["C", 0.6667, 0.1667, 0.4859], ["C", 0.8333, 0.5, 0.4859], ["C", 0.0, 0.8333, 0.4859], ["C", 0.0, 0.3333, 0.4859], ["Si", 0.1667, 0.6667, 0.4437], ["Si", 0.3333, 0.0, 0.4437], ["Si", 0.1667, 0.1667, 0.4437], ["Si", 0.3333, 0.5, 0.4437], ["Si", 0.5, 0.8333, 0.4437], ["Si", 0.5, 0.3333, 0.4437], ["Si", 0.6667, 0.6667, 0.4437], ["Si", 0.8333, 0.0, 0.4437], ["Si", 0.6667, 0.1667, 0.4437], ["Si", 0.8333, 0.5, 0.4437], ["Si", 0.0, 0.8333, 0.4437], ["Si", 0.0, 0.3333, 0.4437], ["C", 1.0, 0.5, 0.4297], ["C", 0.1667, 0.8333, 0.4297], ["C", 0.0, 0.0, 0.4297], ["C", 0.1667, 0.3333, 0.4297], ["C", 0.3333, 0.6667, 0.4297], ["C", 0.3333, 0.1667, 0.4297], ["C", 0.5, 0.5, 0.4297], ["C", 0.6667, 0.8333, 0.4297], ["C", 0.5, 1.0, 0.4297], ["C", 0.6667, 0.3333, 0.4297], ["C", 0.8333, 0.6667, 0.4297], ["C", 0.8333, 0.1667, 0.4297], ["Si", 1.0, 0.5, 0.3874], ["Si", 0.1667, 0.8333, 0.3874], ["Si", 0.0, 0.0, 0.3874], ["Si", 0.1667, 0.3333, 0.3874], ["Si", 0.3333, 0.6667, 0.3874], ["Si", 0.3333, 0.1667, 0.3874], ["Si", 0.5, 0.5, 0.3874], ["Si", 0.6667, 0.8333, 0.3874], ["Si", 0.5, 1.0, 0.3874], ["Si", 0.6667, 0.3333, 0.3874], ["Si", 0.8333, 0.6667, 0.3874], ["Si", 0.8333, 0.1667, 0.3874], ["C", 0.1667, 0.6667, 0.3733], ["C", 0.3333, 0.0, 0.3733], ["C", 0.1667, 0.1667, 0.3733], ["C", 0.3333, 0.5, 0.3733], ["C", 0.5, 0.8333, 0.3733], ["C", 0.5, 0.3333, 0.3733], ["C", 0.6667, 0.6667, 0.3733], ["C", 0.8333, 0.0, 0.3733], ["C", 0.6667, 0.1667, 0.3733], ["C", 0.8333, 0.5, 0.3733], ["C", 0.0, 0.8333, 0.3733], ["C", 0.0, 0.3333, 0.3733], ["H", 0.1667, 0.6667, 0.3494], ["H", 0.3333, 0.0, 0.3494], ["H", 0.1667, 0.1667, 0.3494], ["H", 0.3333, 0.5, 0.3494], ["H", 0.5, 0.8333, 0.3494], ["H", 0.5, 0.3333, 0.3494], ["H", 0.6667, 0.6667, 0.3494], ["H", 0.8333, 0.0, 0.3494], ["H", 0.6667, 0.1667, 0.3494], ["H", 0.8333, 0.5, 0.3494], ["H", 0.0, 0.8333, 0.3494], ["H", 0.0, 0.3333, 0.3494], ["Si", 0.0028, 0.4957, 0.9999], ["Si", 0.1676, 0.8271, 0.0], ["Si", 0.0004, 0.9996, 0.0003], ["Si", 0.1691, 0.3331, 0.9999], ["Si", 0.3433, 0.6706, 0.9986], ["Si", 0.3318, 0.1634, 0.9998], ["Si", 0.5052, 0.4984, 0.999], ["Si", 0.6748, 0.8335, 0.0023], ["Si", 0.5009, 0.9991, 0.0003], ["Si", 0.6654, 0.3281, 0.001], ["Si", 0.8329, 0.6573, 0.9989], ["Si", 0.8318, 0.1617, 0.9996], ["C", 0.1723, 0.6641, 0.0138], ["C", 0.3325, 0.9972, 0.0138], ["C", 0.168, 0.1651, 0.014], ["C", 0.3386, 0.5014, 0.0123], ["C", 0.5058, 0.835, 0.014], ["C", 0.4985, 0.3307, 0.0139], ["C", 0.6695, 0.663, 0.014], ["C", 0.837, 0.9995, 0.0155], ["C", 0.6667, 0.1638, 0.0142], ["C", 0.8342, 0.4951, 0.0142], ["C", 0.9998, 0.8293, 0.0122], ["C", 0.0007, 0.3292, 0.0136], ["Si", 0.1682, 0.6661, 0.0559], ["Si", 0.333, 0.9996, 0.0562], ["Si", 0.1668, 0.1663, 0.0562], ["Si", 0.3344, 0.5007, 0.0556], ["Si", 0.5007, 0.8338, 0.0563], ["Si", 0.4992, 0.333, 0.0562], ["Si", 0.6672, 0.6654, 0.0563], ["Si", 0.8342, 0.0003, 0.0568], ["Si", 0.6667, 0.1661, 0.0563], ["Si", 0.8333, 0.4991, 0.0561], ["Si", 0.9995, 0.8322, 0.0556], ["Si", 0.9998, 0.3323, 0.0559], ["C", 0.1667, 0.5, 0.0702], ["C", 0.3333, 0.8333, 0.0702], ["C", 0.1667, 1.0, 0.0702], ["C", 0.3333, 0.3333, 0.0702], ["C", 0.5, 0.6667, 0.0702], ["C", 0.5, 0.1667, 0.0702], ["C", 0.6667, 0.5, 0.0702], ["C", 0.8333, 0.8333, 0.0702], ["C", 0.6667, 1.0, 0.0702], ["C", 0.8333, 0.3333, 0.0702], ["C", 0.0, 0.6667, 0.0702], ["C", 0.0, 0.1667, 0.0702], ["Si", 0.1667, 0.5, 0.1126], ["Si", 0.3333, 0.8333, 0.1126], ["Si", 0.1667, 1.0, 0.1126], ["Si", 0.3333, 0.3333, 0.1126], ["Si", 0.5, 0.6667, 0.1126], ["Si", 0.5, 0.1667, 0.1126], ["Si", 0.6667, 0.5, 0.1126], ["Si", 0.8333, 0.8333, 0.1126], ["Si", 0.6667, 1.0, 0.1126], ["Si", 0.8333, 0.3333, 0.1126], ["Si", 0.0, 0.6667, 0.1126], ["Si", 0.0, 0.1667, 0.1126], ["C", 0.1667, 0.6667, 0.1266], ["C", 0.3333, 0.0, 0.1266], ["C", 0.1667, 0.1667, 0.1266], ["C", 0.3333, 0.5, 0.1266], ["C", 0.5, 0.8333, 0.1266], ["C", 0.5, 0.3333, 0.1266], ["C", 0.6667, 0.6667, 0.1266], ["C", 0.8333, 0.0, 0.1266], ["C", 0.6667, 0.1667, 0.1266], ["C", 0.8333, 0.5, 0.1266], ["C", 0.0, 0.8333, 0.1266], ["C", 0.0, 0.3333, 0.1266], ["Si", 0.1667, 0.6667, 0.1688], ["Si", 0.3333, 0.0, 0.1688], ["Si", 0.1667, 0.1667, 0.1688], ["Si", 0.3333, 0.5, 0.1688], ["Si", 0.5, 0.8333, 0.1688], ["Si", 0.5, 0.3333, 0.1688], ["Si", 0.6667, 0.6667, 0.1688], ["Si", 0.8333, 0.0, 0.1688], ["Si", 0.6667, 0.1667, 0.1688], ["Si", 0.8333, 0.5, 0.1688], ["Si", 0.0, 0.8333, 0.1688], ["Si", 0.0, 0.3333, 0.1688], ["C", 1.0, 0.5, 0.1828], ["C", 0.1667, 0.8333, 0.1828], ["C", 0.0, 0.0, 0.1828], ["C", 0.1667, 0.3333, 0.1828], ["C", 0.3333, 0.6667, 0.1828], ["C", 0.3333, 0.1667, 0.1828], ["C", 0.5, 0.5, 0.1828], ["C", 0.6667, 0.8333, 0.1828], ["C", 0.5, 1.0, 0.1828], ["C", 0.6667, 0.3333, 0.1828], ["C", 0.8333, 0.6667, 0.1828], ["C", 0.8333, 0.1667, 0.1828], ["Si", 1.0, 0.5, 0.2251], ["Si", 0.1667, 0.8333, 0.2251], ["Si", 0.0, 0.0, 0.2251], ["Si", 0.1667, 0.3333, 0.2251], ["Si", 0.3333, 0.6667, 0.2251], ["Si", 0.3333, 0.1667, 0.2251], ["Si", 0.5, 0.5, 0.2251], ["Si", 0.6667, 0.8333, 0.2251], ["Si", 0.5, 1.0, 0.2251], ["Si", 0.6667, 0.3333, 0.2251], ["Si", 0.8333, 0.6667, 0.2251], ["Si", 0.8333, 0.1667, 0.2251], ["C", 0.1667, 0.6667, 0.2392], ["C", 0.3333, 0.0, 0.2392], ["C", 0.1667, 0.1667, 0.2392], ["C", 0.3333, 0.5, 0.2392], ["C", 0.5, 0.8333, 0.2392], ["C", 0.5, 0.3333, 0.2392], ["C", 0.6667, 0.6667, 0.2392], ["C", 0.8333, 0.0, 0.2392], ["C", 0.6667, 0.1667, 0.2392], ["C", 0.8333, 0.5, 0.2392], ["C", 0.0, 0.8333, 0.2392], ["C", 0.0, 0.3333, 0.2392], ["H", 0.1667, 0.6667, 0.2631], ["H", 0.3333, 0.0, 0.2631], ["H", 0.1667, 0.1667, 0.2631], ["H", 0.3333, 0.5, 0.2631], ["H", 0.5, 0.8333, 0.2631], ["H", 0.5, 0.3333, 0.2631], ["H", 0.6667, 0.6667, 0.2631], ["H", 0.8333, 0.0, 0.2631], ["H", 0.6667, 0.1667, 0.2631], ["H", 0.8333, 0.5, 0.2631], ["H", 0.0, 0.8333, 0.2631], ["H", 0.0, 0.3333, 0.2631], ["O", 0.9555, 0.0996, 0.9154], ["O", 0.1316, 0.5442, 0.7026], ["O", 0.3337, 0.4762, 0.7021], ["Zr", 0.2076, 0.231, 0.7179], ["Al", 0.2251, 0.5201, 0.9006], ["Zr", 0.2706, 0.0584, 0.8236], ["O", 0.3937, 0.2718, 0.7309], ["O", 0.9408, 0.6553, 0.6957], ["Al", 0.5543, 0.9361, 0.7232], ["O", 0.005, 0.5107, 0.6479], ["O", 0.2699, 0.6101, 0.7614], ["O", 0.0638, 0.0049, 0.8234], ["Al", 0.6766, 0.6414, 0.7441], ["Al", 0.5312, 0.1755, 0.7875], ["O", 0.3454, 0.1103, 0.7808], ["O", 0.3802, 0.7023, 0.9613], ["O", 0.4873, 0.0256, 0.6505], ["Al", 0.012, 0.3303, 0.7701], ["O", 0.6235, 0.3599, 0.8018], ["O", 0.3254, 0.1571, 0.9619], ["O", 0.6872, 0.4133, 0.8628], ["O", 0.8146, 0.4643, 0.9146], ["O", 0.5084, 0.5107, 0.6482], ["O", 0.08, 0.2413, 0.8426], ["Al", 0.5709, 0.2997, 0.7275], ["O", 0.218, 1.0, 0.6991], ["O", 0.0067, 0.5001, 0.9642], ["Al", 0.4641, 0.1354, 0.9411], ["Al", 0.9366, 0.0751, 0.8226], ["Al", 0.1565, 0.5022, 0.6658], ["O", 0.7043, 0.3483, 0.6482], ["O", 0.965, 0.9822, 0.6483], ["O", 0.1065, 0.0556, 0.7467], ["Zr", 0.9948, 0.6336, 0.9329], ["O", 0.1807, 0.3316, 0.9637], ["O", 0.8146, 0.1366, 0.9641], ["Al", 0.977, 0.5405, 0.7191], ["Al", 0.3793, 0.0757, 0.6737], ["Al", 0.0429, 0.1556, 0.8791], ["O", 0.6857, 0.0476, 0.6952], ["O", 0.6396, 0.3142, 0.9648], ["O", 0.9946, 0.0137, 0.9633], ["Al", 0.7052, 0.0009, 0.8811], ["Zr", 0.4457, 0.6464, 0.8523], ["Al", 0.7342, 0.5954, 0.8731], ["O", 0.697, 0.1549, 0.8879], ["O", 0.8167, 0.906, 0.8033], ["O", 0.9325, 0.1597, 0.7869], ["O", 0.8246, 0.6294, 0.962], ["O", 0.166, 0.333, 0.9025], ["O", 0.6927, 0.4824, 0.7418], ["O", 0.8302, 0.3849, 0.6964], ["O", 0.5797, 0.5652, 0.8492], ["Zr", 0.008, 0.8579, 0.679], ["Zr", 0.1014, 0.6414, 0.7828], ["O", 0.3946, 0.7507, 0.8149], ["O", 0.6465, 0.2396, 0.7567], ["Al", 0.764, 0.4308, 0.7728], ["O", 0.5396, 0.2845, 0.9158], ["O", 0.9369, 0.4405, 0.7552], ["O", 0.2213, 0.5398, 0.8609], ["O", 0.8442, 0.6634, 0.6477], ["Zr", 0.8711, 0.9771, 0.7561], ["Zr", 0.1557, 0.1818, 0.9348], ["O", 0.1487, 0.347, 0.6502], ["Al", 0.2071, 0.9397, 0.8912], ["Zr", 0.2314, 0.9522, 0.7476], ["Zr", 0.5138, 0.6445, 0.6795], ["Al", 0.8504, 0.5143, 0.6669], ["O", 0.1086, 0.312, 0.7408], ["O", 0.6799, 0.9389, 0.7485], ["O", 0.443, 0.7568, 0.7088], ["O", 0.4171, 0.9676, 0.7379], ["O", 0.049, 0.7909, 0.9042], ["Al", 0.4056, 0.6278, 0.7866], ["Zr", 0.5664, 0.6897, 0.9326], ["O", 0.3286, 0.171, 0.6498], ["O", 0.5406, 0.1972, 0.6946], ["O", 0.8673, 0.7189, 0.8495], ["O", 0.6691, 0.8413, 0.6515], ["Al", 0.5572, 0.3921, 0.8353], ["O", 0.4795, 0.9957, 0.9632], ["O", 0.5392, 0.6233, 0.7672], ["O", 0.8457, 0.7759, 0.7597], ["O", 0.1695, 0.8097, 0.9633], ["O", 0.4202, 0.6178, 0.8994], ["O", 0.8936, 0.5874, 0.7939], ["O", 0.698, 0.8374, 0.9658], ["O", 0.3481, 0.9726, 0.9175], ["Al", 0.7024, 0.2096, 0.6769], ["O", 0.8614, 0.0371, 0.8604], ["O", 0.5301, 0.5102, 0.9614], ["O", 0.3201, 0.6466, 0.6499], ["O", 0.1527, 0.8541, 0.649], ["O", 0.1027, 0.7205, 0.7423], ["Al", 0.1698, 0.417, 0.8306], ["O", 0.5442, 0.8699, 0.8612], ["Zr", 0.9165, 0.7888, 0.8089], ["Al", 0.6881, 0.3075, 0.893], ["Al", 0.2935, 0.5948, 0.723], ["O", 0.2863, 0.9217, 0.8559], ["O", 0.8197, 0.1575, 0.65], ["Al", 0.3184, 0.8201, 0.9417], ["O", 0.9156, 0.9814, 0.7018], ["O", 0.5002, 0.0615, 0.8173], ["O", 0.1707, 0.0883, 0.8911], ["O", 0.6662, 0.6757, 0.7062], ["O", 0.1964, 0.6523, 0.9183], ["O", 0.3842, 0.2501, 0.8395], ["O", 0.0743, 0.4457, 0.8024], ["Al", 0.825, 0.0029, 0.9434], ["Al", 0.6636, 0.4598, 0.9391], ["O", 0.348, 0.4967, 0.8161], ["Al", 0.8065, 0.0037, 0.6731], ["Al", 0.4331, 0.9065, 0.8375], ["O", 0.1465, 0.8421, 0.7953], ["O", 0.6724, 0.6021, 0.9104], ["O", 0.6845, 0.8956, 0.9142]]}, "definitions": "The barrier for holes is the channel's valence edge less the insulator's, and that for electrons is the insulator's conduction edge less the channel's. By our own rule, the glass's valence edge passes over one filled level for every 20 anions, which in oxides usually puts it 0.2 to 0.7 eV under the highest, and with nitrogen can put it further. Its conduction edge passes over up to as many empty levels that are spread over fewer than ten atoms.", "run_times": ["r²SCAN and HSE06 on the channel's crystal (8 atoms): 8 s on 16 vCPUs (Intel Xeon).", "melt, quench and vibrations of the glass with PET-MAD, 6 runs (114 atoms): 2,028 to 2,134 s each on 4 vCPUs (AMD EPYC).", "r²SCAN relaxation of the glass in the DFT code, 6 runs (114 atoms): 77 to 222 s each on 16 vCPUs (AMD EPYC, Intel Xeon).", "levels of the glass in the DFT code, once with HSE06 and twice with dielectric-dependent PBE0, 6 runs (114 atoms): 200 to 488 s each on 16 vCPUs (AMD EPYC, Intel Xeon).", "melt and quench of the insulator on the channel with PET-MAD, 10 runs (286 atoms): 795 to 2,167 s each on 16 vCPUs (AMD EPYC, Intel Xeon).", "r²SCAN relaxation of the stack in the DFT code, 10 runs (382 atoms): 193 to 562 s each on 16 vCPUs (AMD EPYC, Intel Xeon)."]}